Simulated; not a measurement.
{"formula": "Ni3AuBi8", "space_group": "R-3", "property": "orbital make-up of the electronic states", "method": {"name": "r²SCAN, with Löwdin's projections of the states", "program": "our DFT code", "known_error": "In our tests on 61 crystals, our DFT code and VASP agreed within 0.05 eV on a centre and 1 point on a share nine times in ten, but another choice of orbitals often changes a share by 10 to 60% of itself, and typically moves a centre by 0.1 eV, or by 0.3 for an early metal's d and 0.7 for a metal's p."}, "notes": ["Our DFT code projects the states on free atoms' orbitals, made orthogonal by Löwdin's method, and our own script averages over energy, so counts and shares are approximate.", "A shell's centre is the mean energy of the middle 80% of its filled states, over all its element's atoms, and its marks are the means around their 10% and 90% points. Its count includes its share of the bonds, so a formally empty shell has one too.", "Energies are from the Fermi level, and states are counted down to −12 eV, or −17 for Bi 6s and Bi 6p. A shell may have gaps between its marks, so its centre is a mean and needn't be a level. Weight in a distant band can pull a mark far out, and the centre too.", "Densities of states are of both spins, and are converged to about 5%, except beside narrow peaks and in dips. Those at the Fermi level are averaged over about 0.1 eV, so beside a steep edge they take in its tail.", "The rest of the states lies in shells that aren't named, such as most elements' outer s, or in no orbital, as between the atoms. Most metals' empty p shells aren't projected on, so their neighbours' counts and shares take in part of that weight.", "These states are calculated without spin–orbit coupling, which would split Au 5d and Bi 6p."], "structure": {"cell": {"a": 9.493, "c": 11.283}, "sites": [["Ni", "9d", 0.5, 0, 0.5], ["Au", "3b", 0, 0, 0.5], ["Bi", "6c", 0, 0, 0.1363], ["Bi", "18f", 0.0108, 0.2721, 0.6267]], "relaxed_in": "r²SCAN", "starting_structure": "a calculated one, made by putting other elements into a structure from the Materials Project or the Crystallography Open Database and relaxing it with the learned potential PET-OMat"}, "values": {"filled_shells": {"Ni 3d": {"electrons_per_atom": 8.9, "centre_eV": -1.96, "lower_mark_eV": -3.0, "upper_mark_eV": -1.1}, "Au 5d": {"electrons_per_atom": 9.6, "centre_eV": -4.96, "lower_mark_eV": -5.5, "upper_mark_eV": -3.6}, "Bi 6s": {"electrons_per_atom": 1.9, "centre_eV": -11.01, "lower_mark_eV": -12.6, "upper_mark_eV": -6.5}, "Bi 6p": {"electrons_per_atom": 3.2, "centre_eV": -2.95, "lower_mark_eV": -6.5, "upper_mark_eV": -0.7}}, "states_at_the_fermi_level_per_eV_per_atom": 0.42, "mean_states_per_eV_per_atom_in_ranges_from_the_fermi_level": {"−1.5 to 0 eV": 0.73, "−0.3 to 0 eV": 0.39, "0 to 0.3 eV": 0.55, "0 to 1.5 eV": 0.45}, "shares_at_the_fermi_level_percent": {"Bi 6p": 62, "Ni 3d": 24, "Bi 6s": 6, "Au 5d": 2, "the rest": 6}, "states_at_the_fermi_level_per_eV_per_atom_of_its_element": {"Ni 3d": 0.41, "Au 5d": 0.087, "Bi 6s": 0.035, "Bi 6p": 0.4}}, "ground_state": {"method": "r²SCAN", "program": "our DFT code", "energy_above_hull_meV_per_atom": 43, "magnetic_order": "none"}, "notes_on_the_results": {"notes": ["Within 1.5 eV of the Fermi level the density of states, per eV and atom and averaged over about 0.1 eV, is highest (1.51) at the lower end of that range. Within 1.5 eV of the Fermi level it is lowest (0.33) at +1.25 eV."]}, "run_times": {"this_property": ["Our DFT code, r²SCAN single point with density of states (12 atoms, 6×6×6 k-mesh, 10×10×10 k-mesh for the density of states): 32 s on 16 vCPUs (AMD EPYC)."]}}